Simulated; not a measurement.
{"material": "Cmcm HfSi₂(001) on P6/mmm NbB₂(10-11)", "family": "joints between two conductors", "design": {"substrate": "NbB2", "film": "HfSi2", "fit": 1}, "method": "One abrupt interface between two stoichiometric slabs in vacuum, at 0 K, with the film strained to the substrate. Indices are on the axes of each space group's standard setting. Each crystal was relaxed beforehand in r²SCAN+rVV10 in VASP. The learned potential PET-MAD ranked its faces and endings, and with D3 chose the arrangement, and but for magnetic metals and some other magnets set the film's thinning and inner displacements and each slab's far face, which DFT holds as they are. r²SCAN+rVV10 in our DFT code (PAW, 480 eV, dipole correction) relaxed up to 6 Å on each side of the interface, and the same atoms of each slab alone, for up to three pairs of endings. The values are those of the pair with the highest work of separation less the cost of its two cuts, which is the potential's less what the bare slabs gain in DFT.", "check_against_measurements": {"summary": "The works were compared with published values for 30 pairs. The 6 pairs of solid elements, whose values rest on estimated surface energies, were 0.27 J/m² off (root mean square), but the 24 of a metal on a carbide, nitride or boride, mostly measured as liquid drops and then raised by 28% (the median by which the solid metals' calculated surface energies exceed their liquids' measured surface tensions), were 1.3 J/m² too high on average, and their differences hardly beat predicting none (1.15 against 1.26 J/m²). The work functions of 41 faces, nearly all of elements, were 0.31 eV off, and 0.11 eV too low on average. Works between other compounds, and the distance, are unchecked. About a fifth of the library was added after this comparison: most of its magnets, ordered alloys and semimetals, every crystal of over 24 atoms, and those with Pr, Nd or a noble gas.", "properties": {"work of separation": {"bar": "missed, with an error in a change of 1.18 J/m², against a bar of 0.45 and 1.44 for predicting no change", "least_change_taken_as_resolved": "1.45 J/m²"}, "contact potential": {"bar": "missed, with an error in a change of 0.41 eV, against a bar of 0.30 and 0.82 for predicting no change", "least_change_taken_as_resolved": "0.45 eV"}}}, "warnings": ["Nothing tests how far the two crystals would react in time, or whether this interface could be grown. Other faces, endings or oxygen contents can give very different values."], "substrate": {"formula": "NbB2", "space_group": "P6/mmm", "lattice_lengths_A": [3.098, 3.098, 3.32], "face": "(10-11)", "cells_in_the_ending": 1, "outer_planes_before_relaxing": "B, Nb at 0.3 Å, B at 0.7 Å, B at 2.1 Å", "on_the_relaxed_bare_face": "each element's outermost atom lies at a depth of 0.0 Å for B and 0.4 Å for Nb", "bare_work_function_eV": 4.42}, "film": {"formula": "HfSi2", "space_group": "Cmcm", "lattice_lengths_A": [3.649, 14.542, 3.638], "face": "(001)", "cells_in_the_ending": 1, "outer_planes_before_relaxing": "HfSi₂, HfSi₂ at 1.8 Å", "on_the_relaxed_bare_face": "each element's outermost atom lies at a depth of 0.0 Å for Si and 0.2 Å for Hf", "note": "The lattice lengths are the unstrained crystal's, and the bare levels the strained film's.", "bare_work_function_eV": 4.46}, "fit": "4 cells of HfSi₂(001) on 8 of NbB₂(10-11), with [3-10] along [2-1-1-3], in 105.8 Å² and 228 atoms; the film is strained by −0.1% and −0.2% in the plane and +0.2% along its normal", "values": {"work_of_separation_J_per_m2": 2.56, "shortest_distance_across_A": 2.01, "contact_potential_eV": 0.04}, "standard_errors": {}, "definitions": {"work_of_separation_J_per_m2": "The energy to part the interface into two relaxed slabs, with the film still strained.", "shortest_distance_across_A": "The shortest distance between an atom of the substrate and one of the film.", "contact_potential_eV": "The film's work function less the substrate's, on the bare faces that join."}, "search": ["the learned potential PET-MAD, with D3's dispersion, relaxed 32 placings, and has a work of separation of 3.19 J/m² for this one", "NbB₂ ends, before relaxing and in one cell of its face, in B, Nb at 0.3 Å, B at 0.7 Å, B at 2.1 Å", "HfSi₂ ends, before relaxing and in one cell of its face, in HfSi₂, HfSi₂ at 1.8 Å"], "other_endings": [], "bonding": "shortest distance across 2.01 Å (Si–B, the film's atom first); contacts within 1.17 times their covalent radii and 0.7 Å of both atoms' shortest: Si–B 5.7 per nm² at 2.01–2.22 Å, Hf–B 5.7 per nm² at 2.32–2.70 Å, Si–Nb 8.5 per nm² at 2.56–3.01 Å, Hf–Nb 2.8 per nm² at 2.93–3.05 Å", "structure": {"cell_A": [[-3.098, -8.537, 0.0], [10.844, -4.268, 0.0], [0.0, 0.0, 38.4]], "symbols": "B Nb B B Nb B B Nb B B Nb B B Nb B B Nb B B Nb B B Nb B B Nb B B Nb B B Nb B B Nb B B Nb B B Nb B B Nb B B Nb B B Nb B B Nb B B Nb B B Nb B B Nb B B Nb B B Nb B B Nb B B Nb B B Nb B B Nb B B Nb B B Nb B B Nb B B Nb B B Nb B B Nb B B Nb B B Nb B B Nb B B Nb B B Nb B B Nb B B Nb B B Nb B B Nb B B Nb B B Nb B B Nb B B Nb B B Nb B B Nb B Hf Si Si Hf Si Si Hf Si Si Hf Si Si Hf Si Si Hf Si Si Hf Si Si Hf Si Si Hf Si Si Hf Si Si Hf Si Si Hf Si Si Hf Si Si Hf Si Si Hf Si Si Hf Si Si Hf Si Si Hf Si Si Hf Si Si Hf Si Si Hf Si Si Hf Si Si Hf Si Si Hf Si Si Hf Si Si Hf Si Si Hf Si Si Hf Si Si", "substrate_atoms": 144, "positions_from_the_learned_potential_A": [[0.0, -6.62, 7.18], [1.55, -8.41, 7.57], [1.55, -5.99, 7.58], [1.55, -4.9, 9.2], [0.0, -6.73, 9.57], [0.0, -4.32, 9.9], [1.55, -7.46, 11.29], [1.55, -5.04, 11.64], [0.0, -6.91, 11.99], [-0.0, -5.79, 13.38], [1.55, -7.65, 13.74], [1.55, -5.25, 14.11], [0.0, -8.39, 15.45], [0.01, -6.0, 15.89], [1.57, -7.82, 16.17], [1.58, -6.73, 17.67], [0.05, -8.61, 17.79], [0.01, -6.27, 18.37], [9.3, -6.62, 7.18], [0.0, -4.15, 7.57], [0.0, -1.72, 7.58], [0.0, -0.63, 9.2], [9.3, -6.73, 9.57], [9.29, -4.32, 9.9], [-0.0, -3.19, 11.29], [0.0, -0.78, 11.64], [9.29, -6.91, 11.99], [9.29, -5.79, 13.38], [0.01, -3.38, 13.73], [0.0, -0.97, 14.07], [9.31, -8.4, 15.48], [9.3, -5.97, 15.77], [0.0, -3.57, 16.19], [-0.02, -2.43, 17.59], [9.26, -8.55, 17.89], [9.29, -6.12, 18.11], [3.1, -6.62, 7.18], [4.65, -8.41, 7.57], [4.65, -5.99, 7.58], [4.65, -4.9, 9.2], [3.1, -6.73, 9.57], [3.1, -4.32, 9.9], [4.65, -7.46, 11.29], [4.65, -5.04, 11.64], [3.1, -6.91, 11.99], [3.1, -5.79, 13.38], [4.65, -7.65, 13.72], [4.64, -5.24, 14.08], [3.1, -8.38, 15.46], [3.1, -5.98, 15.88], [4.66, -7.83, 16.15], [4.69, -6.7, 17.59], [3.15, -8.56, 17.81], [3.17, -6.17, 18.35], [1.55, -2.35, 7.18], [3.1, -4.15, 7.57], [3.1, -1.72, 7.58], [0.0, -9.16, 9.2], [1.55, -2.46, 9.57], [-1.55, -8.59, 9.9], [3.1, -3.19, 11.29], [0.0, -9.31, 11.64], [1.55, -2.64, 11.99], [1.55, -1.52, 13.38], [3.09, -3.38, 13.74], [0.0, -9.51, 14.08], [1.54, -4.14, 15.52], [1.54, -1.71, 15.82], [3.08, -3.57, 16.22], [3.08, -2.47, 17.64], [1.51, -4.27, 17.99], [1.54, -1.86, 18.34], [7.75, -10.89, 7.18], [-1.55, -8.41, 7.57], [-1.55, -5.99, 7.58], [-1.55, -4.9, 9.2], [7.75, -11.0, 9.57], [7.75, -8.59, 9.9], [-1.55, -7.46, 11.29], [-1.55, -5.04, 11.64], [7.75, -11.18, 11.99], [7.75, -10.06, 13.38], [-1.54, -7.65, 13.73], [-1.54, -5.25, 14.09], [7.75, -12.65, 15.44], [7.75, -10.26, 15.82], [-1.55, -7.84, 16.17], [-1.56, -6.76, 17.68], [10.78, -4.27, 17.8], [7.73, -10.42, 18.22], [6.2, -6.62, 7.18], [7.75, -8.41, 7.57], [7.75, -5.99, 7.58], [7.75, -4.9, 9.2], [6.2, -6.73, 9.57], [6.2, -4.32, 9.9], [7.75, -7.46, 11.29], [7.75, -5.04, 11.64], [6.2, -6.91, 11.99], [6.2, -5.79, 13.38], [7.75, -7.65, 13.72], [7.74, -5.24, 14.06], [6.21, -8.39, 15.47], [6.19, -5.96, 15.77], [7.76, -7.83, 16.13], [7.77, -6.69, 17.52], [6.25, -8.52, 17.85], [6.25, -6.14, 18.04], [4.65, -2.35, 7.18], [6.2, -4.15, 7.57], [3.1, -10.26, 7.58], [3.1, -9.16, 9.2], [4.65, -2.46, 9.57], [1.55, -8.59, 9.9], [6.2, -3.19, 11.29], [3.1, -9.31, 11.64], [4.65, -2.64, 11.99], [1.55, -10.06, 13.38], [6.19, -3.38, 13.72], [3.1, -9.51, 14.08], [4.63, -4.12, 15.49], [1.54, -10.24, 15.81], [6.19, -3.53, 16.15], [3.1, -10.96, 17.65], [4.7, -4.28, 17.89], [4.64, -1.93, 18.24], [4.65, -10.89, 7.18], [9.3, -4.15, 7.57], [6.2, -10.26, 7.58], [6.2, -9.16, 9.2], [4.65, -11.0, 9.57], [4.65, -8.59, 9.9], [6.2, -11.73, 11.29], [6.2, -9.31, 11.64], [4.65, -11.18, 11.99], [4.65, -10.06, 13.38], [6.2, -11.92, 13.71], [6.2, -9.51, 14.08], [7.73, -4.1, 15.42], [4.64, -10.24, 15.8], [6.19, -12.07, 16.12], [6.17, -10.94, 17.62], [7.74, -4.26, 17.75], [4.64, -10.38, 18.25], [5.53, -6.41, 30.96], [7.06, -11.37, 31.22], [4.4, -8.92, 30.95], [5.03, -11.0, 29.3], [3.56, -6.18, 29.23], [6.16, -8.43, 29.27], [5.54, -6.43, 27.4], [6.98, -11.13, 27.42], [4.41, -8.97, 27.39], [5.02, -10.97, 25.59], [3.57, -6.23, 25.6], [6.15, -8.43, 25.59], [5.51, -6.44, 23.77], [6.96, -11.14, 23.81], [4.4, -8.97, 23.76], [5.02, -11.01, 21.96], [3.52, -6.2, 21.95], [6.17, -8.47, 21.92], [5.36, -6.52, 20.13], [7.01, -11.29, 20.02], [4.5, -9.15, 20.05], [2.05, -7.47, 30.96], [6.67, -3.9, 31.22], [0.91, -9.98, 30.95], [4.65, -3.53, 29.3], [0.07, -7.25, 29.23], [2.67, -9.5, 29.27], [2.05, -7.49, 27.4], [6.59, -3.66, 27.42], [0.92, -10.03, 27.39], [4.64, -3.5, 25.59], [0.09, -7.3, 25.6], [2.67, -9.5, 25.59], [2.03, -7.47, 23.77], [6.59, -3.71, 23.75], [0.96, -10.02, 23.73], [4.68, -3.5, 21.88], [0.01, -7.15, 21.97], [2.66, -9.44, 21.89], [1.83, -7.2, 20.13], [6.7, -3.89, 20.05], [1.01, -9.81, 20.13], [9.02, -5.34, 30.96], [-0.3, -6.04, 31.22], [7.88, -7.85, 30.95], [8.52, -9.93, 29.3], [7.04, -5.12, 29.23], [9.64, -7.36, 29.27], [9.02, -5.36, 27.4], [-0.38, -5.79, 27.42], [7.9, -7.9, 27.39], [8.51, -9.9, 25.59], [7.06, -5.17, 25.6], [9.64, -7.36, 25.59], [9.01, -5.35, 23.79], [-0.37, -5.77, 23.81], [7.88, -7.88, 23.79], [8.49, -9.92, 22.05], [7.01, -5.25, 21.94], [9.65, -7.38, 21.99], [9.08, -5.34, 20.34], [-0.47, -5.38, 20.12], [7.89, -7.9, 20.21], [-1.44, -8.54, 30.96], [3.19, -4.97, 31.22], [0.52, -2.51, 30.95], [1.16, -4.6, 29.3], [7.43, -12.59, 29.23], [2.28, -2.03, 29.27], [-1.43, -8.56, 27.4], [3.11, -4.72, 27.42], [0.54, -2.56, 27.39], [1.15, -4.56, 25.59], [7.44, -12.64, 25.6], [2.28, -2.03, 25.59], [-1.41, -8.55, 23.8], [3.15, -4.73, 23.77], [0.55, -2.54, 23.77], [1.2, -4.54, 22.0], [7.46, -12.57, 22.02], [2.32, -2.0, 21.91], [-1.46, -8.46, 20.26], [3.13, -4.77, 20.0], [0.66, -2.54, 20.17]], "relaxed_positions_A": [[0.0, -6.62, 7.18], [1.55, -8.41, 7.57], [1.55, -5.99, 7.58], [1.55, -4.9, 9.2], [0.0, -6.73, 9.57], [0.0, -4.32, 9.9], [1.55, -7.46, 11.29], [1.55, -5.04, 11.64], [0.0, -6.91, 11.99], [0.0, -5.79, 13.38], [1.55, -7.62, 13.74], [1.54, -5.23, 14.11], [-0.0, -8.35, 15.47], [-0.0, -5.95, 15.9], [1.56, -7.78, 16.2], [1.56, -6.7, 17.7], [0.03, -8.57, 17.82], [-0.0, -6.22, 18.4], [9.3, -6.62, 7.18], [0.0, -4.15, 7.57], [0.0, -1.72, 7.58], [0.0, -0.63, 9.2], [9.3, -6.73, 9.57], [9.29, -4.32, 9.9], [0.0, -3.19, 11.29], [0.0, -0.78, 11.64], [9.29, -6.91, 11.99], [9.29, -5.79, 13.38], [-0.0, -3.37, 13.73], [0.01, -0.95, 14.08], [9.3, -8.36, 15.48], [9.29, -5.93, 15.78], [-0.0, -3.52, 16.2], [-0.01, -2.36, 17.6], [9.27, -8.48, 17.88], [9.29, -6.05, 18.11], [3.1, -6.62, 7.18], [4.65, -8.41, 7.57], [4.65, -5.99, 7.58], [4.65, -4.9, 9.2], [3.1, -6.73, 9.57], [3.1, -4.32, 9.9], [4.65, -7.46, 11.29], [4.65, -5.04, 11.64], [3.1, -6.91, 11.99], [3.1, -5.79, 13.38], [4.64, -7.63, 13.73], [4.63, -5.22, 14.09], [3.1, -8.35, 15.47], [3.09, -5.94, 15.88], [4.65, -7.78, 16.17], [4.68, -6.65, 17.62], [3.16, -8.51, 17.82], [3.15, -6.13, 18.37], [1.55, -2.35, 7.18], [3.1, -4.15, 7.57], [3.1, -1.72, 7.58], [0.0, -9.16, 9.2], [1.55, -2.46, 9.57], [-1.55, -8.59, 9.9], [3.1, -3.19, 11.29], [0.0, -9.31, 11.64], [1.55, -2.64, 11.99], [1.55, -1.52, 13.38], [3.09, -3.37, 13.74], [-0.0, -9.49, 14.09], [1.54, -4.09, 15.51], [1.54, -1.67, 15.82], [3.07, -3.53, 16.24], [3.08, -2.4, 17.65], [1.53, -4.19, 17.96], [1.53, -1.81, 18.37], [7.75, -10.89, 7.18], [-1.55, -8.41, 7.57], [-1.55, -5.99, 7.58], [-1.55, -4.9, 9.2], [7.75, -11.0, 9.57], [7.75, -8.59, 9.9], [-1.55, -7.46, 11.29], [-1.55, -5.04, 11.64], [7.75, -11.18, 11.99], [7.75, -10.06, 13.38], [-1.55, -7.63, 13.73], [-1.54, -5.23, 14.1], [7.74, -12.61, 15.45], [7.74, -10.22, 15.81], [-1.55, -7.8, 16.2], [-1.57, -6.69, 17.68], [10.78, -4.2, 17.8], [7.72, -10.36, 18.24], [6.2, -6.62, 7.18], [7.75, -8.41, 7.57], [7.75, -5.99, 7.58], [7.75, -4.9, 9.2], [6.2, -6.73, 9.57], [6.2, -4.32, 9.9], [7.75, -7.46, 11.29], [7.75, -5.04, 11.64], [6.2, -6.91, 11.99], [6.2, -5.79, 13.38], [7.75, -7.63, 13.71], [7.74, -5.22, 14.06], [6.2, -8.35, 15.47], [6.18, -5.93, 15.78], [7.75, -7.79, 16.14], [7.76, -6.64, 17.55], [6.25, -8.49, 17.84], [6.24, -6.07, 18.07], [4.65, -2.35, 7.18], [6.2, -4.15, 7.57], [3.1, -10.26, 7.58], [3.1, -9.16, 9.2], [4.65, -2.46, 9.57], [1.55, -8.59, 9.9], [6.2, -3.19, 11.29], [3.1, -9.31, 11.64], [4.65, -2.64, 11.99], [1.55, -10.06, 13.38], [6.18, -3.37, 13.72], [3.1, -9.49, 14.08], [4.63, -4.08, 15.49], [1.53, -10.2, 15.79], [6.18, -3.5, 16.16], [3.09, -10.91, 17.64], [4.7, -4.21, 17.91], [4.63, -1.87, 18.24], [4.65, -10.89, 7.18], [9.3, -4.15, 7.57], [6.2, -10.26, 7.58], [6.2, -9.16, 9.2], [4.65, -11.0, 9.57], [4.65, -8.59, 9.9], [6.2, -11.73, 11.29], [6.2, -9.31, 11.64], [4.65, -11.18, 11.99], [4.65, -10.06, 13.38], [6.19, -11.9, 13.71], [6.2, -9.49, 14.08], [7.73, -4.07, 15.43], [4.64, -10.2, 15.78], [6.18, -12.03, 16.15], [6.16, -10.9, 17.63], [7.74, -4.21, 17.76], [4.63, -10.34, 18.25], [5.53, -6.4, 31.03], [7.06, -11.37, 31.29], [4.4, -8.91, 31.02], [5.03, -11.0, 29.37], [3.56, -6.18, 29.3], [6.16, -8.43, 29.34], [5.54, -6.42, 27.47], [6.98, -11.12, 27.49], [4.41, -8.96, 27.46], [5.02, -10.96, 25.67], [3.57, -6.23, 25.67], [6.15, -8.43, 25.66], [5.51, -6.42, 23.83], [6.97, -11.14, 23.87], [4.4, -8.96, 23.81], [5.03, -10.99, 22.02], [3.53, -6.21, 22.0], [6.17, -8.46, 21.99], [5.38, -6.54, 20.17], [7.06, -11.28, 20.1], [4.51, -9.11, 20.09], [2.05, -7.47, 31.03], [6.67, -3.9, 31.29], [0.91, -9.98, 31.02], [4.65, -3.53, 29.37], [0.07, -7.25, 29.3], [2.67, -9.49, 29.34], [2.05, -7.49, 27.47], [6.59, -3.65, 27.49], [0.92, -10.03, 27.46], [4.64, -3.49, 25.67], [0.09, -7.3, 25.67], [2.67, -9.49, 25.66], [2.03, -7.46, 23.84], [6.58, -3.69, 23.81], [0.95, -10.02, 23.78], [4.68, -3.5, 21.88], [0.02, -7.16, 22.04], [2.66, -9.43, 21.94], [1.85, -7.22, 20.2], [6.74, -3.84, 20.09], [0.99, -9.8, 20.16], [9.02, -5.34, 31.03], [-0.3, -6.03, 31.29], [7.88, -7.84, 31.02], [8.52, -9.93, 29.37], [7.04, -5.11, 29.3], [9.64, -7.36, 29.34], [9.02, -5.36, 27.47], [-0.38, -5.79, 27.49], [7.9, -7.9, 27.46], [8.51, -9.9, 25.67], [7.06, -5.16, 25.67], [9.64, -7.36, 25.66], [9.0, -5.35, 23.85], [-0.37, -5.76, 23.87], [7.88, -7.89, 23.84], [8.5, -9.92, 22.1], [7.01, -5.21, 22.0], [9.63, -7.36, 22.05], [9.07, -5.32, 20.37], [-0.51, -5.49, 20.19], [7.91, -7.91, 20.23], [-1.44, -8.54, 31.03], [3.19, -4.97, 31.29], [0.52, -2.51, 31.02], [1.16, -4.59, 29.37], [7.43, -12.58, 29.3], [2.28, -2.03, 29.34], [-1.43, -8.56, 27.47], [3.11, -4.72, 27.49], [0.54, -2.56, 27.46], [1.15, -4.56, 25.67], [7.44, -12.63, 25.67], [2.28, -2.02, 25.66], [-1.42, -8.54, 23.86], [3.15, -4.73, 23.82], [0.55, -2.55, 23.83], [1.2, -4.54, 22.02], [7.46, -12.58, 22.09], [2.32, -2.0, 21.96], [-1.46, -8.5, 20.34], [3.13, -4.78, 20.04], [0.62, -2.52, 20.22]], "largest_force_eV_per_A": 0.039}, "run_times": ["structure search with the learned potential PET-MAD and D3 (228 atoms): 335 s on 16 vCPUs (AMD EPYC).", "r²SCAN+rVV10 relaxation of a slab in our DFT code, 3 runs (84 to 228 atoms): 91 to 987 s each on 16 vCPUs (Intel Xeon).", "r²SCAN+rVV10 single point of a slab in our DFT code (228 atoms): 252 s on 60 vCPUs (AMD EPYC).", "r²SCAN+rVV10 single point of a slab in our DFT code, 2 runs (84 to 144 atoms): 144 to 257 s each on 16 vCPUs (Intel Xeon)."]}